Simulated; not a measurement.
{"material": "amorphous SiO₂/largely crystalline HfO₂ with an oxide layer of 75% La and 25% B", "family": "dipole layers between amorphous silica and largely crystalline hafnia", "design": {"dopant": "B", "codopant": "La", "share": 75}, "added_cations_1e14_per_cm2": {"B": 1.81, "La": 5.44}, "method": "Learned potentials made this structure. NEP89 quenched the two films, and PET-MAD relaxed them, and then, with every mass set to 25 u, melted the middle of the stack at 5000 K, held it at 3200 K for 4.5 ps, cooled it to 1400 K in 9 ps and then to 100 K, and relaxed it. r²SCAN at 500 eV (PAW, Γ point, dipole correction) then relaxed it for up to 12 steps, towards 0.12 eV/Å. Atoms tagged 0 stayed where the potentials put them, and those tagged 2 moved as one body. The undoped stacks' and crystalline oxides' values were calculated beforehand in the DFT code, with the same PAW files. A threshold shift is the vacuum step of a blank, which is the same stack with a layer of HfO₂, less this stack's.", "check_against_measurements": "This method missed its check: for six elements, differences between mean shifts were 0.32 V off, where 0.25 was allowed and predicting no change gives 0.44. That supports a large change's direction, and not its size. The other quantities are unchecked.", "limits": "There is no silicon channel, gate metal or fixed charge, and the layer was put at the interface by hand. The potentials have no explicit long-range electrostatics. PET-MAD's energies favour large dipoles more than r²SCAN's do, so it probably exaggerates differences between layers. The slab's free faces can set its gap. The melt's height is fixed by an assumed volume for each oxide, which the added thickness mostly repeats.", "note": "This is one small glass. Its step scatters from glass to glass by 0.6 to 1.2 V, depending on the layer, so only the mean of many is a prediction. A state's shares are as the DFT code divides it among the atoms, and another division would give other shares.", "zero_of_the_shifts": "The blank only adds HfO₂ to HfO₂, which should shift nothing, yet its vacuum step lies 0.26 ± 0.05 V from that of the stack with no layer, for an unknown cause. So the zero of these shifts is unsure by about that much, and those from the blank were mostly more negative than the measured ones.", "threshold_shift_of_all_cells_V": {"mean": -0.609, "standard_error": 0.068, "cells": 127, "mean_from_the_stack_with_no_layer": -0.345}, "r2SCAN": {"vacuum_step_hafnia_less_silica_eV": -1.241, "slab_gap_eV": 4.447, "highest_filled_state_shares": {"Si": 0.02, "O": 0.94, "Hf": 0.02, "La": 0.02, "B": 0.0}, "lowest_empty_state_shares": {"Si": 0.0, "O": 0.38, "Hf": 0.46, "La": 0.16, "B": 0.0}, "threshold_shift_V": -0.841, "largest_force_left_eV_per_angstrom": 0.099, "dopants": {"B": {"effective_coordination_number": 2.9, "oxygen_bond_angstrom": 1.365, "share_of_its_oxygens_on_Si": 0.2, "share_of_its_oxygens_on_Hf": 0.6}, "La": {"effective_coordination_number": 4.89, "oxygen_bond_angstrom": 2.419, "share_of_its_oxygens_on_Si": 0.41, "share_of_its_oxygens_on_Hf": 0.68}}, "Si_O_Si_bridges": 41, "oxygens_on_one_Si": 14, "O_O_bonds": 0}, "structure_from_the_learned_potentials": {"cell_angstrom": [10.5, 10.5, 29.0], "elements": "Si Si Si O O Si O Si O O O O O Si O Si O Si O O O Si O O Si O O O O O Si Si Si O Si Si O Si O O O O Si O Si O O O O O Si Si O O O Si Si O O O Si O O Si O O O O O O O O Hf O O O Hf O O O O O O O O O O O Hf Hf O O O O Hf O Hf Hf Hf Hf Hf O O O O Hf O Hf O Hf Hf O O O O Hf O O Hf O Hf Hf Hf O O Hf Hf O Hf Hf O O O O Hf O O O O O O O O O O O O La O O La O La B O La O B La O O La O O", "tags": "10000010011110101010001000001111110011000001101000111111111011110110100012221221221222211111122111212121121212221121112221122111221221211122122111111111111111111111", "positions_angstrom": [[3.622, 5.237, 13.667], [4.351, 6.326, 8.691], [2.448, 8.462, 7.842], [2.838, 4.144, 6.002], [7.627, 9.33, 5.144], [5.653, 1.527, 7.591], [5.067, 0.82, 8.921], [7.677, 0.293, 5.838], [6.146, 0.677, 6.272], [2.682, 6.545, 13.667], [0.547, 6.272, 9.95], [4.401, 5.909, 10.303], [9.667, 2.506, 14.715], [7.079, 5.138, 5.944], [7.193, 9.632, 10.246], [1.261, 4.443, 6.252], [1.456, 3.892, 10.524], [0.442, 7.311, 6.192], [4.692, 9.161, 10.472], [1.574, 8.473, 6.458], [0.241, 3.421, 5.45], [9.214, 2.897, 5.767], [7.018, 5.019, 11.125], [8.537, 1.519, 5.108], [8.112, 7.9, 5.774], [5.745, 7.101, 8.532], [7.882, 7.853, 7.395], [10.353, 6.924, 7.643], [3.407, 0.485, 13.116], [9.424, 4.36, 9.951], [0.09, 7.614, 9.121], [8.759, 10.017, 10.292], [8.524, 5.518, 10.708], [9.139, 6.323, 11.937], [7.291, 6.694, 8.384], [4.309, 4.074, 6.68], [6.514, 7.816, 12.079], [5.313, 4.926, 11.27], [3.362, 9.729, 8.19], [4.557, 2.524, 6.993], [8.149, 4.062, 5.383], [8.451, 0.153, 7.256], [8.473, 1.536, 8.125], [9.647, 8.774, 9.768], [3.975, 10.328, 9.571], [7.405, 5.312, 7.536], [1.468, 8.445, 9.101], [3.285, 7.091, 7.756], [7.002, 2.208, 8.194], [9.685, 7.836, 5.34], [6.071, 9.163, 11.346], [2.199, 0.437, 12.024], [8.257, 6.675, 9.617], [4.159, 4.849, 15.175], [9.048, 10.369, 11.854], [1.049, 6.517, 16.639], [4.871, 0.335, 13.731], [9.001, 0.967, 9.561], [4.884, 9.758, 14.953], [4.376, 4.826, 8.115], [1.503, 3.49, 12.145], [5.039, 5.448, 12.808], [2.872, 4.005, 12.875], [0.506, 4.673, 9.474], [0.984, 4.418, 7.871], [2.867, 0.513, 10.511], [5.928, 10.376, 12.482], [9.368, 2.627, 7.365], [9.542, 6.531, 14.412], [7.318, 6.586, 5.21], [1.026, 5.926, 5.614], [5.529, 4.662, 5.755], [1.402, 10.044, 19.64], [3.804, 6.398, 22.07], [6.292, 1.152, 23.829], [3.805, 9.898, 22.072], [9.108, 1.326, 18.636], [6.334, 6.399, 21.872], [1.087, 6.394, 21.893], [2.384, 4.61, 19.474], [6.291, 4.65, 23.826], [3.492, 1.145, 23.89], [5.023, 1.17, 20.231], [8.732, 8.146, 23.892], [1.046, 4.645, 23.849], [6.292, 8.155, 23.822], [9.061, 2.892, 22.078], [7.366, 8.413, 19.591], [5.924, 9.89, 19.669], [9.763, 4.536, 14.666], [7.7, 4.693, 13.952], [7.339, 0.821, 19.321], [4.976, 8.111, 20.245], [6.334, 9.905, 21.868], [2.343, 6.396, 23.473], [10.421, 4.729, 20.221], [1.447, 6.49, 19.793], [0.047, 9.717, 16.551], [10.179, 1.143, 22.372], [9.032, 7.9, 18.772], [7.584, 9.897, 23.457], [5.209, 6.26, 17.854], [1.088, 9.897, 21.892], [5.446, 3.261, 17.827], [0.311, 4.255, 12.935], [2.343, 2.894, 23.472], [8.959, 8.406, 16.846], [10.176, 4.643, 22.375], [6.731, 7.207, 15.166], [7.584, 6.396, 23.459], [2.343, 9.896, 23.473], [9.061, 9.894, 22.076], [0.089, 2.878, 18.223], [5.41, 4.646, 20.206], [6.336, 2.895, 21.87], [1.302, 2.894, 19.861], [0.118, 0.267, 14.869], [10.387, 1.238, 20.276], [7.584, 2.893, 23.459], [3.492, 8.146, 23.889], [4.923, 4.648, 22.353], [9.348, 4.561, 18.413], [6.084, 6.513, 19.629], [1.088, 2.89, 21.89], [3.807, 2.897, 22.074], [7.726, 6.836, 13.44], [6.144, 2.771, 19.609], [2.344, 8.254, 19.631], [4.922, 8.15, 22.351], [4.924, 1.148, 22.352], [8.906, 0.596, 16.81], [1.047, 8.147, 23.85], [8.73, 4.643, 23.89], [1.829, 9.96, 17.52], [10.177, 8.146, 22.375], [8.75, 4.537, 16.527], [2.378, 1.285, 19.548], [5.573, 1.733, 14.175], [1.048, 1.147, 23.85], [8.734, 1.142, 23.891], [10.071, 9.847, 18.678], [9.062, 6.395, 22.08], [3.49, 4.647, 23.888], [7.977, 6.052, 18.856], [0.077, 6.426, 18.049], [8.437, 0.656, 13.968], [2.462, 6.557, 17.47], [7.12, 9.54, 15.812], [10.366, 7.842, 20.268], [1.394, 1.862, 12.199], [3.518, 4.401, 17.394], [0.991, 7.938, 15.836], [0.741, 7.531, 13.052], [8.678, 10.05, 13.121], [8.084, 3.183, 19.08], [3.641, 8.614, 16.855], [0.914, 5.109, 15.891], [9.642, 1.191, 14.588], [6.517, 5.112, 16.099], [1.359, 9.59, 12.263], [5.495, 9.577, 17.743], [6.909, 2.656, 12.684], [8.538, 8.828, 13.658], [5.251, 3.327, 11.292]]}, "structure_after_r2SCAN": {"cell_angstrom": [10.5, 10.5, 29.0], "elements": "Si Si Si O O Si O Si O O O O O Si O Si O Si O O O Si O O Si O O O O O Si Si Si O Si Si O Si O O O O Si O Si O O O O O Si Si O O O Si Si O O O Si O O Si O O O O O O O O Hf O O O Hf O O O O O O O O O O O Hf Hf O O O O Hf O Hf Hf Hf Hf Hf O O O O Hf O Hf O Hf Hf O O O O Hf O O Hf O Hf Hf Hf O O Hf Hf O Hf Hf O O O O Hf O O O O O O O O O O O O La O O La O La B O La O B La O O La O O", "tags": "10000010011110101010001000001111110011000001101000111111111011110110100012221221221222211111122111212121121212221121112221122111221221211122122111111111111111111111", "positions_angstrom": [[3.586, 5.2, 13.572], [4.351, 6.326, 8.691], [2.448, 8.462, 7.842], [2.838, 4.144, 6.002], [7.627, 9.33, 5.144], [5.653, 1.527, 7.591], [5.074, 0.821, 8.92], [7.677, 0.293, 5.838], [6.146, 0.677, 6.272], [2.654, 6.507, 13.556], [0.536, 6.266, 9.959], [4.359, 5.894, 10.291], [9.57, 2.5, 14.577], [7.079, 5.138, 5.944], [7.194, 9.656, 10.253], [1.261, 4.443, 6.252], [1.458, 3.879, 10.477], [0.442, 7.311, 6.192], [4.675, 9.134, 10.422], [1.574, 8.473, 6.458], [0.241, 3.421, 5.45], [9.214, 2.897, 5.767], [6.967, 4.981, 10.983], [8.537, 1.519, 5.108], [8.112, 7.9, 5.774], [5.745, 7.101, 8.532], [7.882, 7.853, 7.395], [10.353, 6.924, 7.643], [3.363, 0.622, 13.068], [9.414, 4.34, 9.887], [0.091, 7.602, 9.111], [8.768, 10.008, 10.256], [8.487, 5.471, 10.649], [9.08, 6.246, 11.902], [7.291, 6.694, 8.384], [4.309, 4.074, 6.68], [6.477, 7.75, 11.978], [5.29, 4.883, 11.205], [3.362, 9.729, 8.19], [4.557, 2.524, 6.993], [8.149, 4.062, 5.383], [8.451, 0.153, 7.256], [8.473, 1.536, 8.125], [9.635, 8.775, 9.686], [3.973, 10.332, 9.557], [7.405, 5.312, 7.536], [1.478, 8.419, 9.107], [3.285, 7.091, 7.756], [7.002, 2.208, 8.194], [9.685, 7.836, 5.34], [6.047, 9.123, 11.297], [2.163, 0.443, 11.975], [8.28, 6.676, 9.597], [4.113, 4.822, 15.079], [9.168, 10.258, 11.801], [0.894, 6.477, 16.509], [4.776, 0.233, 13.685], [9.007, 0.972, 9.556], [4.668, 9.576, 14.815], [4.376, 4.826, 8.115], [1.466, 3.46, 12.086], [5.017, 5.398, 12.745], [2.846, 3.947, 12.812], [0.495, 4.668, 9.454], [0.984, 4.418, 7.871], [2.862, 0.528, 10.48], [5.852, 10.29, 12.464], [9.368, 2.627, 7.365], [9.5, 6.52, 14.34], [7.318, 6.586, 5.21], [1.026, 5.926, 5.614], [5.529, 4.662, 5.755], [1.216, 9.999, 19.479], [3.609, 6.371, 21.885], [6.096, 1.125, 23.644], [3.609, 9.871, 21.886], [8.94, 1.304, 18.446], [6.139, 6.372, 21.687], [0.892, 6.367, 21.708], [2.195, 4.555, 19.321], [6.095, 4.623, 23.641], [3.297, 1.118, 23.704], [4.849, 1.141, 20.043], [8.536, 8.119, 23.707], [0.851, 4.618, 23.664], [6.096, 8.128, 23.637], [8.866, 2.864, 21.892], [7.199, 8.373, 19.434], [5.77, 9.868, 19.491], [9.676, 4.516, 14.552], [7.618, 4.694, 13.865], [7.16, 0.796, 19.101], [4.795, 8.099, 20.058], [6.138, 9.878, 21.683], [2.148, 6.369, 23.287], [10.233, 4.711, 20.052], [1.268, 6.459, 19.611], [-0.067, 9.684, 16.387], [9.983, 1.116, 22.187], [8.847, 7.876, 18.571], [7.389, 9.87, 23.272], [4.981, 6.297, 17.704], [0.893, 9.87, 21.706], [5.289, 3.26, 17.659], [0.284, 4.258, 12.849], [2.148, 2.867, 23.287], [8.805, 8.418, 16.662], [9.98, 4.616, 22.19], [6.643, 7.223, 15.071], [7.389, 6.369, 23.274], [2.148, 9.869, 23.288], [8.865, 9.867, 21.89], [-0.094, 2.851, 18.051], [5.232, 4.623, 20.025], [6.14, 2.868, 21.684], [1.117, 2.85, 19.688], [0.051, 0.276, 14.738], [10.191, 1.204, 20.098], [7.388, 2.866, 23.273], [3.296, 8.119, 23.704], [4.727, 4.621, 22.168], [9.169, 4.529, 18.276], [5.9, 6.498, 19.46], [0.893, 2.863, 21.705], [3.611, 2.87, 21.888], [7.674, 6.831, 13.387], [5.973, 2.744, 19.43], [2.155, 8.222, 19.522], [4.726, 8.123, 22.166], [4.728, 1.121, 22.167], [8.781, 0.598, 16.616], [0.852, 8.12, 23.664], [8.535, 4.616, 23.705], [1.687, 9.9, 17.384], [9.982, 8.119, 22.189], [8.653, 4.491, 16.379], [2.187, 1.247, 19.395], [5.603, 1.502, 14.285], [0.852, 1.12, 23.664], [8.538, 1.115, 23.706], [9.9, 9.819, 18.492], [8.866, 6.368, 21.895], [3.295, 4.62, 23.702], [7.74, 6.022, 18.58], [-0.131, 6.402, 17.864], [8.385, 0.647, 13.811], [2.26, 6.51, 17.416], [6.967, 9.617, 15.663], [10.165, 7.812, 20.077], [1.307, 1.84, 12.126], [3.318, 4.342, 17.224], [0.896, 7.895, 15.706], [0.714, 7.453, 12.903], [8.678, 10.008, 13.036], [7.905, 3.155, 18.921], [3.52, 8.503, 16.728], [0.846, 5.058, 15.768], [9.566, 1.186, 14.453], [6.43, 5.181, 16.08], [1.408, 9.555, 12.226], [5.359, 9.552, 17.567], [6.795, 2.636, 12.751], [8.465, 8.809, 13.589], [5.218, 3.28, 11.261]]}, "run_times": ["melt and quench of 2 cells with the learned potential PET-MAD, 64 runs (164 atoms): 2,073 to 5,187 s each on 4 vCPUs (AMD EPYC, Intel Xeon).", "r²SCAN relaxation, 127 runs (164 atoms): 141 to 1,256 s each on 16 vCPUs (AMD EPYC, Intel Xeon).", "HSE06 single point, 4 runs (164 atoms): 614 to 1,033 s each on 16 vCPUs (Intel Xeon)."]}